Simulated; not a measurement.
{"formula": "Ca2Pd5Si3", "space_group": "Ibam", "property": "Bader charges", "method": {"name": "r²SCAN, with Bader's analysis of the density", "program": "our DFT code", "known_error": "In our tests on over 100 crystals, our DFT code's and VASP's mean charges of an element differed by 0.01 e in the median, and by about 0.3 e at most, in perchlorates, where our DFT code's match a calculation with all the electrons."}, "notes": ["Sites are numbered by element in the order of the structure's list, and are given only where an element's atoms differ by 0.05 e or more.", "A Bader charge is not an oxidation state: in a salt it's usually smaller, and in an alloy it also counts how the atoms share the space.", "Our own script averages the atoms' charges, and gives any maximum of the density on a bond between two like atoms of a non-metal or metalloid to those atoms.", "Electrons between the atoms, as in an electride, count as an atom's unless the density has a maximum there."], "structure": {"cell": {"a": 9.368, "b": 12.266, "c": 6.267}, "sites": [["Ca", "8j", 0.2518, 0.1314, 0], ["Pd", "4a", 0, 0, 0.25], ["Pd", "8g", 0, 0.2318, 0.25], ["Pd", "8j", 0.1276, 0.3912, 0], ["Si", "4b", 0.5, 0, 0.25], ["Si", "8j", 0.1224, 0.8775, 0]], "relaxed_in": "r²SCAN", "starting_structure": "a calculated one from the Alexandria database"}, "values": {"mean_charges_e": {"Ca": 1.46, "Pd": -0.93, "Si": 0.58}, "charges_of_unlike_sites_e": {"Pd1": -0.79, "Pd2": -0.83, "Pd3": -1.1}, "mean_basin_volumes_Å3": {"Ca": 13.4, "Pd": 21.8, "Si": 14.7}}, "ground_state": {"method": "r²SCAN", "program": "our DFT code", "energy_above_hull_meV_per_atom": 58, "magnetic_order": "none"}, "run_times": {"this_property": ["Our DFT code, r²SCAN single point with Bader charges (20 atoms, 256 k-points): 41 s on 16 vCPUs (Intel Xeon)."]}}